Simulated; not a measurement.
{"reaction": "[Sr(C₄H₅O₆)(H₂O)₇]⁺ ⇌ [Sr(C₄H₄O₆)(H₂O)₆] + H₂O + H⁺", "what": "Loss of a proton from Sr(II) with 1 × L-tartrate, at a net charge of +1", "ligand": {"name": "L-tartrate", "as_a_neutral_molecule": "C₄H₆O₆", "SMILES_without_its_movable_protons,_and_with_its_donors_numbered": "[O-:2]C(=[O:3])[C@H]([O-:1])[C@@H]([O-:6])C([O-:4])=[O:5]"}, "about": "An equilibrium in water at 25 °C and infinite dilution, of the sort that decides what wet etches, cleans and polishes dissolve and keep in solution. A complex here has one central atom, and is given in its lowest form found, with whatever number of bound waters that has. Ions and ligands are crossed to fill series, so many of these species would really precipitate, polymerise or react further, or form too slowly to be seen, and none of that is considered.", "series": ["Loss of a proton from M(II) with 1 × L-tartrate, at a net charge of +1", "Loss of a proton from Sr(II) with 1 × L, at a net charge of +1", "Loss of a proton from Sr(II) with n × L-tartrate, at a net charge of +3 − 2n", "Loss of a proton from Sr(II) with 1 × L-tartrate, at a net charge of q"], "method": {"solvent": "There are two models of the water, both inside a continuum. The fuller one gives each solute 12 explicit outer waters, beyond any that are bound to its centre. The other has no outer waters. The continuum has no hydrogen bonds, and hydrates small or highly charged ions too weakly, so without outer waters a reaction that neutralises charge is often too favourable by many powers of ten.", "structures": "The learned potential OrbMol-v2, with a cheap continuum and corrections from DFT, searched the number of bound waters, the donors, the protons' places, the shape and the conformation. The lowest forms were then relaxed in B3LYP-D4 by PySCF, in C-PCM water with SMD's radii, with def2-SVP on H to F, def2-TZVP on heavier atoms (less the main groups' f functions), and diffuse functions on N, chalcogens and halogens. They were ranked by their free energy in ωB97M-V, the main method, less 8 kJ/mol for each bound water, which is our estimate of its gain from outer waters. The lowest was given outer waters, as were any close second and any likely form with one or two more bound waters, which may last only among outer ones. The lowest of those was then taken, by that method and the potential's vibrations, or by DFT's own where those were in doubt. It's used in every method. The model with no outer waters uses the form from which that cluster was begun, which needn't be its own lowest. Except under its clusters, a species is described below as it is with no outer waters.", "outer_waters": "The learned potential searched about 250 arrangements of the outer waters on that form, and B3LYP-D4 relaxed the whole of the likeliest cluster in which the solute keeps its protons and ligands. Its vibrations are from one-sided differences of DFT's forces, less the potential's estimate of their anharmonic error. A solute X has the chemical potential of X(H₂O)₁₂, less that of (H₂O)₁₂ at a twelfth of the liquid's concentration. One minimum so stands for the liquid's many arrangements. Bound waters may come off as it relaxes, which leaves more than 12 outer ones, and those further ones are subtracted at water's own chemical potential. The solute's conformation isn't searched again among the waters, so it may keep an inner hydrogen bond that they would really open. A free ligand, or an ion with only water's ligands, usually has the mean of two or three independent searches. Any CCSD(T) value with outer waters is ωB97M-V's, plus what CCSD(T) changes in the reaction without them, in which each proton is for this counted as H₃O⁺ less H₂O. There is none if a species has another form among the waters.", "free_energies": "All methods share the terms for nuclear motion: a rigid rotor with B3LYP-D4's unscaled harmonic vibrations, from differences of its forces, with Grimme's free-rotor entropy for modes under about 100 cm⁻¹. Small imaginary wavenumbers, which waters' nearly free turns often give, count as real. The terms include the spin's multiplicity and the symmetry number, which for a complex and its clusters is that of its donors on the nearest ideal polyhedron, halved if it's chiral and its ligand isn't. A linear complex has the whole molecule's, if that is larger. Other forms, conformers and orbital degeneracy aren't counted. Solutes are at 1 mol/L, and water is the pure liquid.", "energies": "Final energies are single points by PySCF, in the def2-TZVPD basis with density fitting, in SMD's continuum of water at 25 °C, with SMD18's radii for Br and I and at least 2 Å for each metal. Elements past Kr have def2's scalar-relativistic core potentials, and there is no other relativity, no spin–orbit coupling and no counterpoise correction. The second continuum is C-PCM, with 1.2 times the van der Waals radii (1.32 Å for H, and at least 2.4 Å for metals) and no surface tensions. The values in a vacuum are on the same structures. There most ions with two or more negative charges don't bind their last electrons, which only the basis holds in.", "water": "With outer waters, a water molecule's chemical potential is the step from (H₂O)₁₂ to (H₂O)₁₃, by the means of about 16 searches of each. Without them, it's that of one molecule in the continuum, at 55.34 mol/L.", "protons": "With outer waters, the proton's chemical potential is calculated, as the step from (H₂O)₁₂ to H⁺(H₂O)₁₂. Without them it isn't calculated: its hydration free energy is −1112.5 kJ/mol, which Tissandier and colleagues derived from measurements (as given by Kelly, Cramer and Truhlar, J. Phys. Chem. B 111, 408).", "properties": "Charges, spins and Wiberg's bond orders are of ωB97M-V's orbitals in SMD, in intrinsic atomic orbitals that are built on the free atoms' Hartree–Fock orbitals. The frontier levels are that calculation's too, where the lowest empty one is often a diffuse state, and the dipole is about the centre of mass.", "tests": "Of 464 species that were searched again with twice the starts, 13 came out over 14 kJ/mol lower with outer waters, which is 2.5 powers of ten in a constant, and 13 as much higher. The largest fall was 25 kJ/mol. Of 925 searches of outer waters on ions that had several, 1 ended over 25 kJ/mol above their middle one, or the lower of two. Such a stray is left out, but wouldn't be noticed in a complex with a ligand, which nearly always has only one. In 189 reactions with no outer waters, ωB97M-V/def2-QZVPPD was 2.9 kJ/mol from the main method on average (4.2% of their free energies' mean size). In 189 reactions with no outer waters, ωB97M-V by Psi4 was 0.9 kJ/mol from the main method on average (1.3% of their free energies' mean size).", "runs": "The runs below include those on rival forms, whose warnings needn't apply to the forms that are used."}, "results": [{"model": "with 12 outer waters", "equation": "[Sr(C₄H₅O₆)(H₂O)₇]⁺ ⇌ [Sr(C₄H₄O₆)(H₂O)₆] + H₂O + H⁺", "known_error": "Against 183 pKa values of complexes and oxoacids that were measured, or follow from measured constants, ωB97M-V's values with 12 outer waters were 1.6 powers of ten off on average (26% of their mean size), with a mean error of −0.3. The other methods' average misses were: PBE0-D3(BJ) 2.2, r²SCAN-D4 2.6, CCSD(T) 2.1 (on 81). Between like-charged cases that differ only in the ion or the ligand, the 1548 changes were off by 55% of their measured mean size, and 90% of the 1221 of a power of ten or more had the right sign. Within one oxidation state, the 563 changes were off by 80% of their measured mean size, and 85% of the 362 of a power of ten or more had the right sign. The check of ωB97M-V, whose marks were 2 powers of ten, 50% and 85%, was missed. For the 50 with this case's charges, the mean error was −0.1, with a standard deviation of 2.5. For the 4 with this ion, the mean error was +0.3. For the 9 with this ligand, the mean error was −1.7, with a standard deviation of 3.1.", "scatter": "Independent searches of one solute's outer waters scatter by about 6 kJ/mol, which here is a standard deviation of about 1.4 in the value.", "pKa": {"ωB97M-V": 4.4, "PBE0-D3(BJ)": 3.0, "r²SCAN-D4": 3.0}, "agreement": "The 3 methods agree in sign, and span 1.4, or 32% of ωB97M-V's value. They share the structures and the model of the water, whose errors aren't in that spread."}, {"model": "with no outer waters", "equation": "[Sr(C₄H₅O₆)(H₂O)₇]⁺ ⇌ [Sr(C₄H₄O₆)(H₂O)₆] + H₂O + H⁺", "known_error": "Against 184 pKa values of complexes and oxoacids that were measured, or follow from measured constants, ωB97M-V's values with no outer waters were 3.7 powers of ten off on average (61% of their mean size), with a mean error of −1.6. The other methods' average misses were: PBE0-D3(BJ) 3.7, r²SCAN-D4 3.6, LC-ωPBE-D3(BJ) 3.8, CCSD(T) 4.3 (on 98). Between like-charged cases that differ only in the ion or the ligand, the 1583 changes were off by 91% of their measured mean size, and 87% of the 1256 of a power of ten or more had the right sign. Within one oxidation state, the 564 changes were off by 118% of their measured mean size, and 85% of the 363 of a power of ten or more had the right sign. The check of ωB97M-V, whose marks were 2 powers of ten, 50% and 85%, was missed. For the 50 with this case's charges, the mean error was −2.6, with a standard deviation of 3.1. For the 4 with this ion, the mean error was −0.3. For the 9 with this ligand, the mean error was −3.4, with a standard deviation of 1.5.", "pKa": {"ωB97M-V": 1.0, "PBE0-D3(BJ)": 4.9, "r²SCAN-D4": 3.5, "LC-ωPBE-D3(BJ)": 4.2}, "agreement": "The 4 methods agree in sign, and span 3.9, or 390% of ωB97M-V's value. They share the structures and the model of the water, whose errors aren't in that spread.", "in_another_continuum": {"ωB97M-V in C-PCM": 2.6}}], "free_energy's_parts_kJ_per_mol": {"ωB97M-V energy in a vacuum": 1083.8, "ωB97M-V SMD solvation": 98.9, "the protons' cited hydration": -1112.5, "B3LYP-D4 nuclear motion, with spin and symmetry": -64.4, "total with no outer waters": 5.8, "ωB97M-V change to the model with outer waters": 19.3, "total with 12 outer waters": 25.1}, "species": [{"species": "[Sr(C₄H₅O₆)(H₂O)₇]⁺", "spin": "singlet", "coordination_number": 8, "shape": "dodecahedral", "bonds_to_the_centre": [{"donor": "carboxyl O of C₄H₅O₆", "B3LYP-D4_lengths_Å": [2.563], "ωB97M-V_bond_orders": [0.06]}, {"donor": "H₂O", "B3LYP-D4_lengths_Å": [2.607, 2.609, 2.611, 2.617, 2.623, 2.652, 2.673], "ωB97M-V_bond_orders": [0.05, 0.05, 0.05, 0.05, 0.05, 0.05, 0.04]}], "ωB97M-V_charges_e": {"Sr": 1.78, "C₄H₅O₆": -0.84, "H₂O, on average": 0.01}, "the_ligands'_movable_protons_are_on": {"carboxyl O": 1, "alcohol O": 2}, "most_positive_proton": {"on": "O", "ωB97M-V_charge_e": 0.424, "B3LYP-D4_bond_length_Å": 0.97}, "ωB97M-V_levels_eV": {"highest filled": -10.498, "lowest empty": 0.342}, "ωB97M-V_dipole_D": 23.64, "ωB97M-V_SMD_solvation_energy_kJ_per_mol": -411.5, "B3LYP-D4_zero_point_energy_kJ_per_mol": 700.9, "symmetry_number": 1, "searched": {"relaxations by the learned potential": 264, "constitutions ranked by DFT": 32, "forms that DFT began to relax": 9}, "other_forms": [{"form": "[Sr(C₄H₅O₆)(H₂O)₆]⁺", "spin": "singlet", "shape": "capped square antiprismatic", "donors": {"carboxyl O of C₄H₅O₆": 1, "alcohol OH of C₄H₅O₆": 2, "H₂O": 6}, "the_ligands'_movable_protons_are_on": {"carboxyl O": 1, "alcohol O, bound to the centre": 2}, "free_energy_above_it_with_no_outer_waters_kJ_per_mol": {"ωB97M-V": 5.5, "PBE0-D3(BJ)": 15.4, "r²SCAN-D4": 15.5, "LC-ωPBE-D3(BJ)": 6.8}}, {"form": "[Sr(C₄H₅O₆)(H₂O)₅]⁺", "spin": "singlet", "shape": "dodecahedral", "donors": {"carboxyl O of C₄H₅O₆": 1, "alcohol OH of C₄H₅O₆": 2, "H₂O": 5}, "the_ligands'_movable_protons_are_on": {"alcohol O, bound to the centre": 2, "carboxyl O": 1}, "free_energy_above_it_with_no_outer_waters_kJ_per_mol": {"ωB97M-V": 3.1, "PBE0-D3(BJ)": 9.2, "r²SCAN-D4": 14.7, "LC-ωPBE-D3(BJ)": -1.6}}], "B3LYP-D4_harmonic_wavenumbers_cm⁻¹": "2 24 25 35 40 48 53 60 63 72 78 79 90 91 95 96 103 111 113 119 124 136 142 158 162 166 176 183 186 190 196 202 208 221 226 231 233 249 257 262 277 293 311 331 336 344 352 358 360 370 414 424 428 493 518 578 609 679 711 755 770 802 921 960 1036 1077 1119 1129 1211 1228 1288 1326 1360 1380 1414 1452 1527 1572 1573 1576 1576 1580 1595 1596 1624 1743 2382 3023 3049 3464 3491 3649 3710 3768 3768 3770 3772 3773 3821 3823 3845 3846 3849 3852 3854", "B3LYP-D4_atoms_Å": "Sr 0.000 0.000 0.000; O 3.992 1.568 -5.966; C 3.412 1.712 -4.897; O 3.682 2.693 -4.078; C 2.333 0.703 -4.477; O 2.137 -0.228 -5.517; C 0.966 1.377 -4.130; O -0.082 0.445 -4.305; C 0.928 1.906 -2.688; O -0.056 1.639 -1.970; O 1.929 2.589 -2.299; H 2.705 0.172 -3.583; H 0.812 2.242 -4.802; O -0.678 -2.375 0.838; O -0.499 -1.359 -2.222; O -1.191 1.765 1.522; O 2.258 -0.890 -0.951; O 1.085 -0.439 2.334; O 1.861 1.876 0.403; O -2.590 0.012 -0.414; H 2.694 0.058 -6.267; H 0.083 -0.013 -5.149; H 3.011 2.701 -3.279; H -1.209 -2.974 0.290; H -0.082 -2.954 1.337; H -0.016 -2.176 -2.413; H -0.335 -0.773 -2.997; H -1.953 2.266 1.192; H -0.672 2.408 2.030; H 2.355 -1.710 -1.458; H 3.127 -0.733 -0.550; H 1.840 0.065 2.676; H 1.128 -1.297 2.782; H 2.029 2.270 -0.483; H 2.733 1.616 0.736; H -3.252 0.113 0.287; H -2.980 -0.615 -1.042", "its_clusters_with_outer_waters": [{"hydrogen_bonds_given_to_the_outer_waters": 13, "hydrogen_bonds_taken_from_them": 9, "ωB97M-V_charge_on_them_e": 0.2, "B3LYP-D4_bonds_to_the_centre_Å": {"carboxyl O of C₄H₅O₆": [2.562], "H₂O": [2.558, 2.652, 2.658, 2.682, 2.694, 2.699, 2.744]}, "ωB97M-V_chemical_potential_less_that_with_no_outer_waters_kJ_per_mol": 7.1}], "the_first_cluster's_B3LYP-D4_atoms_Å": "Sr 0.000 0.000 0.000; O 4.103 1.033 -5.626; C 3.447 1.404 -4.663; O 3.663 2.546 -4.064; C 2.335 0.508 -4.106; O 2.220 -0.644 -4.911; C 0.955 1.252 -3.997; O -0.121 0.358 -4.086; C 0.886 1.978 -2.642; O -0.082 1.735 -1.884; O 1.842 2.751 -2.340; H 2.646 0.203 -3.093; H 0.885 2.010 -4.796; O -0.430 -2.410 1.038; O -0.116 -1.586 -2.181; O -1.621 1.876 1.054; O 2.338 -0.816 -0.641; O 0.396 0.105 2.620; O 1.818 1.999 0.478; O -2.563 -0.575 -0.543; H 2.887 -0.564 -5.621; H -0.299 0.080 -5.025; H 2.966 2.708 -3.312; H -1.001 -2.917 0.422; H -0.956 -2.281 1.860; H 0.722 -2.061 -2.372; H -0.195 -0.943 -2.926; H -1.971 2.443 0.327; H -1.086 2.455 1.639; H 2.587 -1.441 -1.350; H 3.154 -0.480 -0.221; H 0.354 1.036 2.919; H -0.336 -0.376 3.067; H 1.946 2.442 -0.385; H 2.687 1.592 0.705; H -3.116 -0.387 0.245; H -2.637 -1.539 -0.704; O 2.093 -3.398 1.577; H 2.006 -4.190 2.128; H 1.167 -3.118 1.381; O 2.868 -1.100 2.954; H 1.994 -0.646 2.934; H 2.687 -1.957 2.500; O 4.032 0.476 1.106; H 3.722 -0.106 1.854; H 4.957 0.698 1.285; O 2.415 -2.517 -2.865; H 2.703 -3.423 -3.051; H 2.452 -2.031 -3.719; O -2.795 0.598 -3.072; H -2.797 0.203 -2.171; H -1.844 0.714 -3.280; O -0.992 -0.452 -6.463; H -0.574 -1.258 -6.800; H -1.860 -0.746 -6.083; O -1.762 -1.473 3.269; H -2.063 -1.869 4.100; H -2.511 -0.926 2.925; O -2.342 3.179 -1.271; H -3.001 2.632 -1.730; H -1.491 2.811 -1.594; O -1.982 -3.224 -1.139; H -2.337 -3.980 -1.628; H -1.331 -2.772 -1.731; O 0.407 2.915 2.611; H 0.685 3.703 3.101; H 1.045 2.799 1.866; O -3.502 0.180 1.971; H -2.896 0.940 1.775; H -4.335 0.562 2.285; O -3.345 -1.051 -5.181; H -3.202 -0.514 -4.358; H -3.385 -1.971 -4.879"}, {"species": "[Sr(C₄H₄O₆)(H₂O)₆]", "spin": "singlet", "coordination_number": 8, "shape": "dodecahedral", "bonds_to_the_centre": [{"donor": "carboxyl O of C₄H₄O₆", "B3LYP-D4_lengths_Å": [2.59, 2.593], "ωB97M-V_bond_orders": [0.06, 0.06]}, {"donor": "H₂O", "B3LYP-D4_lengths_Å": [2.613, 2.614, 2.633, 2.642, 2.643, 2.652], "ωB97M-V_bond_orders": [0.05, 0.05, 0.05, 0.05, 0.05, 0.04]}], "ωB97M-V_charges_e": {"Sr": 1.77, "C₄H₄O₆": -1.77, "H₂O, on average": -0.0}, "the_ligands'_movable_protons_are_on": {"alcohol O": 2}, "most_positive_proton": {"on": "O", "ωB97M-V_charge_e": 0.423, "B3LYP-D4_bond_length_Å": 0.97}, "ωB97M-V_levels_eV": {"highest filled": -9.529, "lowest empty": 0.415}, "ωB97M-V_dipole_D": 26.89, "ωB97M-V_SMD_solvation_energy_kJ_per_mol": -281.8, "B3LYP-D4_zero_point_energy_kJ_per_mol": 611.1, "symmetry_number": 2, "searched": {"relaxations by the learned potential": 792, "constitutions ranked by DFT": 90, "forms that DFT began to relax": 18}, "other_forms": [{"form": "[Sr(C₄H₄O₆)(H₂O)₅]", "spin": "singlet", "shape": "dodecahedral", "donors": {"alcohol OH of C₄H₄O₆": 2, "carboxyl O of C₄H₄O₆": 1, "H₂O": 5}, "the_ligands'_movable_protons_are_on": {"alcohol O, bound to the centre": 2}, "free_energy_above_it_with_no_outer_waters_kJ_per_mol": {"ωB97M-V": -6.2, "PBE0-D3(BJ)": -7.3, "r²SCAN-D4": -1.1, "LC-ωPBE-D3(BJ)": -13.2}}, {"form": "[Sr(C₄H₄O₆)(H₂O)₇]", "spin": "singlet", "shape": "capped square antiprismatic", "donors": {"carboxyl O of C₄H₄O₆": 2, "H₂O": 7}, "the_ligands'_movable_protons_are_on": {"alcohol O": 2}, "free_energy_above_it_with_no_outer_waters_kJ_per_mol": {"ωB97M-V": 11.3, "PBE0-D3(BJ)": 13.4, "r²SCAN-D4": 9.2, "LC-ωPBE-D3(BJ)": 16.3}}], "B3LYP-D4_harmonic_wavenumbers_cm⁻¹": "29 35 49 54 57 64 66 75 81 85 86 104 111 113 120 124 126 135 142 161 164 174 186 189 193 200 205 208 213 221 232 235 238 250 261 266 273 288 334 336 341 350 362 381 397 407 470 510 524 563 694 706 743 773 783 806 936 950 1045 1085 1088 1210 1220 1252 1335 1369 1374 1444 1462 1570 1573 1576 1581 1589 1593 1605 1620 3087 3098 3342 3368 3685 3687 3770 3771 3772 3773 3820 3824 3849 3849 3850 3853", "B3LYP-D4_atoms_Å": "Sr 0.000 0.000 0.000; O 1.521 0.795 1.943; C 1.797 0.101 2.959; O 2.485 -0.956 2.961; C 1.208 0.541 4.308; O 2.023 0.105 5.382; C -0.243 0.008 4.502; O -0.817 0.594 5.658; C -1.114 0.270 3.264; O -1.038 -0.549 2.309; O -1.816 1.317 3.278; H 1.166 1.640 4.337; H -0.179 -1.078 4.666; O 0.904 -1.155 -2.199; O -1.210 0.950 -2.161; O -1.863 -1.787 -0.414; O -1.618 1.974 0.648; O 1.577 1.883 -0.892; O 1.506 -2.065 0.669; H -1.873 -2.340 -1.210; H 1.678 -1.738 -2.175; H 2.158 -2.419 0.048; H -2.036 1.437 -2.014; H -1.808 1.868 1.614; H 2.418 2.069 -0.448; H 2.432 -0.730 5.090; H -1.307 1.378 5.349; H 1.737 2.065 -1.830; H -2.134 -2.377 0.306; H 2.021 -1.781 1.465; H 1.003 -0.645 -3.018; H -1.358 2.899 0.529; H -1.377 0.409 -2.947", "forms_compared_with_outer_waters": {"about": "Each is from its own search, and as DFT left it. Their free energies are by ωB97M-V and B3LYP-D4's vibrations, since the learned potential's were in doubt here.", "forms": [{"form": "[Sr(C₄H₄O₆)(H₂O)₆]", "spin": "singlet", "shape": "square antiprismatic", "donors": {"carboxyl O of C₄H₄O₆": 2, "H₂O": 6}, "the_ligands'_movable_protons_are_on": {"alcohol O": 2}, "free_energy_kJ_per_mol": 0}, {"form": "[Sr(C₄H₄O₆)(H₂O)₆]", "spin": "singlet", "shape": "dodecahedral", "donors": {"carboxyl O of C₄H₄O₆": 2, "H₂O": 6}, "the_ligands'_movable_protons_are_on": {"alcohol O": 2}, "free_energy_kJ_per_mol": 8}, {"form": "[Sr(C₄H₄O₆)(H₂O)₅]", "spin": "singlet", "shape": "square antiprismatic", "donors": {"alcohol OH of C₄H₄O₆": 2, "carboxyl O of C₄H₄O₆": 1, "H₂O": 5}, "the_ligands'_movable_protons_are_on": {"alcohol O, bound to the centre": 2}, "free_energy_kJ_per_mol": 9}]}, "its_clusters_with_outer_waters": [{"hydrogen_bonds_given_to_the_outer_waters": 9, "hydrogen_bonds_taken_from_them": 7, "ωB97M-V_charge_on_them_e": 0.12, "B3LYP-D4_bonds_to_the_centre_Å": {"carboxyl O of C₄H₄O₆": [2.563, 2.665], "H₂O": [2.644, 2.645, 2.655, 2.673, 2.696, 2.698]}, "ωB97M-V_chemical_potential_less_that_with_no_outer_waters_kJ_per_mol": 10.3}], "the_first_cluster's_B3LYP-D4_atoms_Å": "Sr 0.000 0.000 0.000; O 1.950 0.759 1.651; C 2.303 0.063 2.649; O 2.916 -1.032 2.586; C 1.933 0.571 4.050; O 2.892 0.148 5.004; C 0.516 0.096 4.484; O 0.157 0.723 5.703; C -0.528 0.381 3.394; O -0.622 -0.445 2.446; O -1.185 1.450 3.509; H 1.931 1.671 4.041; H 0.564 -0.990 4.656; O 0.741 -0.900 -2.433; O -1.808 0.607 -1.846; O -1.643 -2.069 -0.127; O -1.504 1.995 0.865; O 1.287 1.985 -1.244; O 1.718 -2.047 0.363; H -1.685 -2.334 -1.078; H 1.686 -1.175 -2.367; H 2.347 -2.039 -0.395; H -2.683 0.690 -1.391; H -1.456 1.986 1.852; H 2.244 1.856 -1.074; H 3.188 -0.737 4.727; H -0.367 1.508 5.458; H 1.188 1.889 -2.221; H -1.211 -2.833 0.328; H 2.263 -1.781 1.145; H 0.741 -0.141 -3.058; H -1.167 2.862 0.537; H -1.930 -0.050 -2.548; O 3.333 -1.449 -1.771; H 3.650 -0.612 -1.364; H 4.107 -1.883 -2.197; O -0.917 3.043 -5.075; H -1.451 3.200 -4.255; H -1.518 2.591 -5.687; O -2.059 3.265 -2.624; H -3.023 3.364 -2.435; H -1.881 2.322 -2.398; O -0.397 4.095 -0.533; H -1.025 3.958 -1.279; H 0.334 3.473 -0.747; O -4.057 -1.325 0.919; H -3.209 -1.669 0.540; H -4.746 -1.919 0.585; O -0.072 -3.968 1.077; H 0.029 -4.794 0.581; H 0.687 -3.399 0.796; O -3.893 1.174 -0.193; H -3.131 1.546 0.314; H -4.082 0.298 0.225; O -4.720 3.232 -1.832; H -5.334 2.928 -2.518; H -4.576 2.449 -1.252; O 0.947 1.430 -3.928; H 1.750 1.474 -4.467; H 0.272 1.983 -4.403; O -1.320 -2.662 -2.792; H -1.941 -2.290 -3.436; H -0.543 -2.050 -2.793; O 3.746 0.952 -0.418; H 3.232 0.831 0.418; H 4.578 1.377 -0.162; O 5.500 -2.672 -2.974; H 5.693 -3.545 -2.596; H 5.355 -2.844 -3.918"}], "run_times": ["a search by a learned potential (OrbMol-v2, with a cheap continuum), with single points and forces by B3LYP-D4 in C-PCM water in PySCF, 3 runs (36 to 40 atoms): 1,173 to 1,473 s each on 16 vCPUs (AMD EPYC, Intel Xeon).", "relaxation of the likeliest forms by B3LYP-D4 in C-PCM water, in PySCF, 4 runs (33 to 40 atoms): 1,578 to 2,593 s each on 16 vCPUs (AMD EPYC).", "a search by a learned potential (OrbMol-v2, with a cheap continuum), with single points by B3LYP-D4 in C-PCM water in PySCF (3 atoms): 18 s on 8 vCPUs (AMD EPYC).", "relaxation of the likeliest forms by B3LYP-D4 in C-PCM water, in PySCF (3 atoms): 17 s on 4 vCPUs (AMD EPYC).", "vibrations by B3LYP-D4 in C-PCM water, in PySCF (3 atoms): 5 s on 4 vCPUs (AMD EPYC).", "def2-TZVPD single points in PySCF, in four functionals in SMD water, and in ωB97M-V also in C-PCM and a vacuum (3 atoms): 11 s on 4 vCPUs (AMD EPYC).", "def2-TZVPD single points in PySCF, in four functionals in SMD water, and in ωB97M-V also in C-PCM and a vacuum, 13 runs (27 to 37 atoms): 804 to 2,228 s each on 8 vCPUs (AMD EPYC, Intel Xeon).", "def2-TZVPD single points in PySCF, in four functionals in SMD water, and in ωB97M-V also in C-PCM and a vacuum (40 atoms): 849 s on 16 vCPUs (AMD EPYC).", "vibrations by B3LYP-D4 in C-PCM water, in PySCF, 5 runs (31 to 37 atoms): 791 to 1,622 s each on 32 vCPUs (AMD EPYC).", "a search of outer waters by a learned potential (OrbMol-v2, with a cheap continuum), 4 runs (66 to 73 atoms): 907 to 1,701 s each on 32 vCPUs (AMD EPYC, Intel Xeon).", "relaxation with outer waters by B3LYP-D4 in C-PCM water, in PySCF, 4 runs (66 to 73 atoms): 957 to 1,990 s each on 32 vCPUs (AMD EPYC, Intel Xeon).", "vibrations with outer waters by B3LYP-D4 in C-PCM water, in PySCF, 21 runs (66 to 73 atoms): 2,851 to 7,185 s each on 32 vCPUs (AMD EPYC, Intel Xeon).", "def2-TZVPD single points in PySCF, in three functionals in SMD water, 3 runs (69 to 73 atoms): 1,146 to 1,471 s each on 60 vCPUs (AMD EPYC, Intel Xeon).", "a search by a learned potential (OrbMol-v2, with a cheap continuum), with single points by B3LYP-D4 in C-PCM water in PySCF (36 atoms): 1,402 s on 16 vCPUs (AMD EPYC).", "vibrations by B3LYP-D4 in C-PCM water, in PySCF (30 atoms): 1,622 s on 16 vCPUs (AMD EPYC).", "def2-TZVPD single points in PySCF, in three functionals in SMD water (66 atoms): 1,482 s on 32 vCPUs (AMD EPYC)."]}